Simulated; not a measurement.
{"formula": "BaAu6Sb2", "space_group": "P4/mmm", "property": "plasma frequency and Fermi velocity", "method": {"name": "r²SCAN", "program": "The DFT code and BoltzTraP2 26.3.1", "known_error": "In our tests on 28 metals, its plasma frequencies missed the measured ones by 13% in the median and were mostly too high, most of all in the magnets Fe and FeSn, at 1.7 and 2.6 times the measured."}, "notes": ["BoltzTraP2 interpolated the bands from 654 irreducible k-points. The sums over the Fermi surface are at 300 K, without spin–orbit coupling. The plasma frequency is Drude's, unscreened. All electrons are taken to have one mean free path λ, which isn't calculated. Correlations that make electrons heavier are left out."], "structure": {"cell": {"a": 4.749, "c": 9.325}, "sites": [["Ba", "1a", 0, 0, 0], ["Au", "1b", 0, 0, 0.5], ["Au", "1d", 0.5, 0.5, 0.5], ["Au", "4i", 0, 0.5, 0.325], ["Sb", "2h", 0.5, 0.5, 0.1751]], "relaxed_in": "r²SCAN", "starting_structure": "a calculated one from the Alexandria database"}, "values": {"plasma_frequency_eV": 4.56, "rms_fermi_velocity_1e5_m_per_s": 8.52, "resistivity_times_mean_free_path_1e-16_ohm_m2": 21.2, "lowest_plasma_frequency_eV": 4.11, "highest_plasma_frequency_eV": 4.77, "resistivity_times_mean_free_path_along_best_axis_1e-16_ohm_m2": 19.8, "resistivity_times_mean_free_path_along_worst_axis_1e-16_ohm_m2": 24.7}, "ground_state": {"method": "r²SCAN", "program": "dft", "energy_above_hull_meV_per_atom": 62, "magnetic_order": "none"}, "notes_on_the_results": {"notes": ["The plasma frequency is 4.77 eV in the ab plane and 4.11 along c, with a root mean square of 4.56. On their own k-mesh, these sums have 0.26 states per eV and atom at the Fermi level.", "The resistivity times λ is 19.8 × 10⁻¹⁶ Ω m² in the ab plane and 24.7 along c, with a harmonic mean of 21.2."]}, "run_times": {"this_property": ["r²SCAN single point with band energies (9 atoms, 216 k-points, bands at 50 k-points): 21 s on 4 vCPUs (Intel Xeon).", "r²SCAN single point with band energies, 6 runs (9 atoms, 216 k-points): from 9 s (bands at 105 k-points) to 21 s (bands at 320 k-points) on 16 vCPUs, summing to 1.7 min.", "BoltzTraP2, band interpolation and Boltzmann transport, 4 runs (9 atoms, 6 bands): from 10 s (105 irreducible k-points) to 13 s (654 irreducible k-points) on 4 vCPUs (AMD EPYC), summing to 47 s.", "Together these used 32 vCPU-minutes."]}}